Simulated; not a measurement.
{"formula": "Bi2NpO6", "space_group": "Pnnm", "property": "electric field gradients and quadrupole couplings", "method": {"name": "r²SCAN+U (U = 1 eV on Np)", "program": "dft", "known_error": "In our tests on 74 crystals, none a known magnet or with a U, 83 quadrupole couplings lay typically 10% from the measured ones, but small ones can be far off, and in four salts with nearly degenerate d orbitals Fe's Mössbauer splittings were mostly 1.6 to 3 times too large."}, "notes": ["The gradients are for atoms at rest. Vzz is the tensor's principal value of largest size. A coupling is the size of eQVzz/h, for the isotope's tabulated quadrupole moment Q (Stone, IAEA, INDC(NDS)-0833, 2021, and for Bi arXiv:2503.19488). A site's number counts its element's sites in the structure's order. The gradients are calculated with harder PAW data than usual, which can change the gradients at elements other than Bi by about a tenth.", "Spin–orbit coupling is left out, which can move the gradients at and beside Bi and Np. In our tests it moved some heavy elements' by next to nothing, and Bi's in Bi₂Se₃ by over half.", "The gradients are those of the magnetic state, whose order, uneven filling of the orbitals or slight distortion can give a site a gradient or an asymmetry that the structure's symmetry forbids. Where it makes a site's atoms differ, the largest is given. An NQR line leaves out the hyperfine field of that order, which would split it.", "The remaining notes are on the crystal's structure and ground state.", "The ground state's moments on neptunium are the spins alone, without the orbital moments that spin–orbit coupling brings. The real moments on neptunium, and their order, may be quite different, or they may vanish.", "With spin–orbit coupling a gap in r²SCAN+U is usually too narrow, so it needn't be nearer the real one than the gap without.", "r²SCAN+U can choose the wrong magnetic order, or give one to a crystal that really has none."], "caution": "Some of these results are doubtful; see the notes after them.", "values": {"sites": {"Bi": {"Vzz_1e21_V_per_m2": 27.8, "asymmetry": 0.49, "Vzz_axis": "towards a neighbouring O", "isotope": "209Bi", "quadrupole_coupling_size_MHz": 284, "highest_NQR_line_MHz": 46.4}, "Np": {"Vzz_1e21_V_per_m2": null}, "O1": {"Vzz_1e21_V_per_m2": 2.38, "asymmetry": 0.3, "isotope": "17O", "quadrupole_coupling_size_MHz": 1.47, "highest_NQR_line_MHz": 0.434}, "O2": {"Vzz_1e21_V_per_m2": 4.85, "asymmetry": 0.99, "isotope": "17O", "quadrupole_coupling_size_MHz": 3.0, "highest_NQR_line_MHz": 0.796}}}, "structure": {"cell": {"a": 4.95, "b": 6.065, "c": 10.183}, "sites": [["Bi", "4e", 0, 0, 0.203], ["Np", "2c", 0, 0.5, 0], ["O", "4g", 0.2126, 0.2505, 0], ["O", "8h", 0.231, 0.659, 0.1611]], "relaxed_in": "r²SCAN+U (U = 1 eV on Np)", "starting_structure": "a calculated one from the Open Quantum Materials Database"}, "ground_state": {"method": "r²SCAN+U", "program": "dft", "energy_above_hull_meV_per_atom": 65, "magnetic_order": "ferromagnetic", "kind_of_order_is_decided_in_this_method": false}, "notes_on_the_results": {"notes": ["In 10²¹ V/m², Vzz comes out as +90.3 (asymmetry 0.47) at Np. That isn't given as a value, since the f shell may be partly filled, and this calculation can't be relied on for which of its orbitals are filled.", "By Löwdin's projections, Bi's p orbital along the axis of Vzz holds 0.51 electrons, and the two across it 0.53 each on average. These counts move charge from anions to cations, so they compare only between sites with like neighbours, and to about 0.03 electron. In our tests an imbalance of under 0.2 electron followed the gradient poorly.", "Where the asymmetry is near 1, Vzz's sign and axis say little.", "The remaining notes are on the crystal's structure and ground state.", "The crystal lies 65 meV per atom above another structure of this formula, one built by analogy with a form of Bi₂MoO₆, in space group Pca2_1.", "The magnetic order is undecided, since the lowest states are too close to rank with confidence.", "The gap depends on the order: in r²SCAN+U and on the same k-points, another state, with opposed spins and no net moment, has a gap that is 0.10 eV wider.", "The electrons with a U may settle in several states, and this is the lowest that a search found in this cell."]}, "run_times": {"this_property": ["r²SCAN+U single point with electric field gradients (18 atoms, 120 k-points, spin-polarised, 800 eV cutoff): 98 s on 16 vCPUs (Intel Xeon).", "r²SCAN+U single point (18 atoms, 120 k-points, spin-polarised): 51 s on 16 vCPUs (Intel Xeon).", "Together these used 40 vCPU-minutes."]}}